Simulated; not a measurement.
{"formula": "Ba2CaMg3", "space_group": "P4/mmm", "property": "Bader charges", "method": {"name": "r²SCAN, with Bader's analysis of the density", "program": "our DFT code", "known_error": "In our tests on over 100 crystals, our DFT code's and VASP's mean charges of an element differed by 0.01 e in the median, and by about 0.3 e at most, in perchlorates, where our DFT code's match a calculation with all the electrons."}, "notes": ["Sites are numbered by element in the order of the structure's list, and are given only where an element's atoms differ by 0.05 e or more.", "A Bader charge is not an oxidation state: in a salt it's usually smaller, and in an alloy it also counts how the atoms share the space.", "Our own script averages the atoms' charges, and gives any maximum of the density on a bond between two like atoms of a non-metal or metalloid to those atoms.", "Electrons between the atoms, as in an electride, count as an atom's unless the density has a maximum there."], "structure": {"cell": {"a": 4.21, "c": 12.912}, "sites": [["Ba", "2g", 0, 0, 0.3208], ["Ca", "1a", 0, 0, 0], ["Mg", "1d", 0.5, 0.5, 0.5], ["Mg", "2h", 0.5, 0.5, 0.1366]], "relaxed_in": "r²SCAN", "starting_structure": "a calculated one from the Alexandria database"}, "values": {"mean_charges_e": {"Ba": 0.89, "Ca": 1.19, "Mg": -0.99}, "charges_of_unlike_sites_e": {"Mg1": -0.88, "Mg2": -1.04}, "mean_basin_volumes_Å3": {"Ba": 36.2, "Ca": 19.2, "Mg": 45.8}}, "ground_state": {"method": "r²SCAN", "program": "our DFT code", "energy_above_hull_meV_per_atom": 37, "magnetic_order": "none"}, "run_times": {"this_property": ["Our DFT code, r²SCAN single point with Bader charges (6 atoms, 392 k-points): 10 s on 4 vCPUs (AMD EPYC)."]}}